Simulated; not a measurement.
{"formula": "Ag2CoScF7", "space_group": "Imma", "property": "vacancy", "of": {"defect": "Ag vacancy", "site": ["Ag", "4c", 0.25, 0.25, 0.25], "charge": 0}, "method": {"name": "r²SCAN+U (U = 2.3 eV on Co) supercell, relaxed in a fixed cell", "program": "dft", "known_error": ""}, "notes": ["It is in an antiferromagnetic supercell of 88 atoms that repeats every 10.8 Å.", "In the compound the chemical potential of Ag is at most its element's, and wherever it is lower, the vacancy costs less by as much.", "Only the neutral defect was calculated, though in a crystal with a gap a charged one may cost less.", "An element's sites are numbered in the order in which the structure lists them.", "The remaining notes are on the crystal's structure and ground state.", "In our tests on five chlorides and bromides, the gap in r²SCAN with a U was up to 1.5 eV too narrow. We have tested no fluoride, whose gap may be several eV too narrow.", "r²SCAN+U can choose the wrong magnetic order, or give one to a crystal that really has none."], "caution": "Some of these results are doubtful; see the notes after them.", "structure": {"cell": {"a": 7.486, "b": 10.544, "c": 7.804}, "sites": [["Ag", "4a", 0, 0, 0], ["Ag", "4c", 0.25, 0.25, 0.25], ["Co", "4d", 0.25, 0.25, 0.75], ["Sc", "4b", 0, 0, 0.5], ["F", "4e", 0, 0.25, 0.8369], ["F", "8h", 0, 0.0941, 0.271], ["F", "16j", 0.1982, 0.1186, 0.5646]], "relaxed_in": "r²SCAN+U (U = 2.3 eV on Co)", "starting_structure": "a calculated one from the Materials Cloud three-dimensional crystals database, as copied in the data set Massive Atomic Diversity"}, "values": {"formation_energy_with_its_atom_put_in_its_element_eV": 0.48, "element_as": "fcc Ag (space group Fm-3m)", "change_of_net_moment_muB": null}, "ground_state": {"method": "r²SCAN+U", "program": "dft", "energy_above_hull_meV_per_atom": 19, "magnetic_order": "antiferromagnetic"}, "notes_on_the_results": {"notes": ["Another defect let the crystal relax to a form that is 3 meV per atom lower, so the crystal is unstable at 0 K, and these numbers are for the undistorted form.", "Of the sites that DFT relaxed, the cheapest is Ag2.", "Relaxing moves the nearest atoms: 8 F by 0.16 to 0.28 Å outwards.", "It has a net moment of 0.37 μB. This cell's electrons don't divide between the spins in whole numbers, as a lone defect's would, so its moment is unsure. The crystal's gap in r²SCAN+U is 2.10 eV, and the vacancy leaves 1.0 holes in the valence band or near it. Electrons or holes crowd the band of so small a cell, and an estimate of that, 0.19 eV, has been taken off the energy. Even so, the vacancy's energy can lie 0.5 eV from a lone one's.", "If Ag's charge in the crystal is +1, as was assumed, its vacancy leaves one hole. A U can hold it on single atoms, so relaxations were started with it on chosen atoms, and with none chosen. In the lowest, no single atom with a U takes up much of it. Every start ended in that state. No start put a hole on an anion. Other placements may be lower.", "One Ag lies 7.6 Å away, about as far as the supercell reaches, yet its bond to one F, which is 5.3 Å from the defect, goes from 2.84 to 2.72 Å. So the distortion may be that of the defect and its copies together, and a lone one's may differ. A learned potential (PET-OMat) gave DFT its first guesses. It finds the crystal itself ready to distort, which may be its own error, so it didn't look for other minima, and one may be lower. Also relaxed: Ag1, 0.13 eV higher (its largest move is F's 0.36 Å)."]}, "run_times": {"this_property": ["The learned potential PET-OMat, relaxations of a supercell with a vacancy (87 atoms, 2 defect positions): 85 s on 16 vCPUs (Intel Xeon).", "r²SCAN+U relaxation in a fixed cell, 7 runs (9 k-points, spin-polarised): from 1.9 min (87 atoms, 4 steps) to 10 min (87 atoms, 13 steps) on 16 vCPUs (AMD EPYC), summing to 45 min.", "r²SCAN+U single point, 2 runs (22 atoms, spin-polarised): 42 s (4×4×4 k-mesh) and 47 s (36 k-points) on 4 vCPUs (Intel Xeon).", "r²SCAN+U single point, 3 runs (16 k-points, spin-polarised): from 2.9 min to 4.8 min (both of those: 87 atoms) on 16 vCPUs (AMD EPYC), summing to 11 min.", "Together these used 16 vCPU-hours.", "Its runs, timed or not, include those on the perfect crystal, but not any shared ones behind its element's energy."]}}